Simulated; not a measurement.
{"material": "amorphous SiO₂", "defect": "interstitial Li", "method": "These results are calculated by density functional theory, in the hybrid HSE06 unless a key names another functional. The film is modelled by 6 periodic cells, with no surface, which were chosen from 12 for a low energy, a wide gap and few dangling bonds. First the learned potential PET-MAD-S 1.6 quenched them from the melt at about 80 K/ps, with springs to keep hot anions from pairing. r²SCAN then aged each by keeping whichever of over 100 local disturbances lowered it, and r²SCAN+rVV10 relaxed it to zero stress. Plain r²SCAN then relaxed its atoms once more. Each site is a random hollow of a cell. The film only relaxes about the defect, and isn't melted or annealed with it, so an impurity that was there during growth may be bonded otherwise. The search can move the defect by a bond or more, and to another place at each charge. Our plane-wave PAW DFT code relaxed each charge at fixed volume and spin, first in r²SCAN (500 eV) from distorted starts and from the neighbouring charges' structures, and then in HSE06 (450 eV) from the best of those, at the k-point (¼, ¼, ¼), with Γ too for the band edges. Spin–orbit coupling and zero-point motion are left out. Charged cells have Kumagai and Oba's correction, and vertical levels that of Gake et al., both in our own code, with the film's dielectric constants from perturbation theory in r²SCAN, at Γ in one to three of its cells.", "known_error": "In our tests, mostly on vacancies, H and main-group guests in oxides and nitrides, a site's thermodynamic level in HSE06 moved by 0.05 eV in VASP at the same structures (root mean square), by 0.2 in a cell four times as large, and by 0.2 with 60% more starts, which moved a mean of six sites by 0.1. Most hardly moved, and a few by 1 eV or more. Those starts moved HSE06's vertical levels by 0.4 eV, and formation energies in both HSE06 and r²SCAN by 0.2, apart from two sites in Si₃N₄. Where we compared them, HSE06's gaps of such cells lay from about 1.5 eV under measured ones (SiO₂ and AlN) to about 1 over (Nb₂O₅), so whether a level near an edge is in a real film's gap isn't settled.", "check_against_measurements": "In HSE06, eleven vertical levels in amorphous oxides were 0.9 eV from measured absorption, photoemission and detrapping energies (root mean square), which misses our bar of 0.6, though an absorption also has the attraction that these leave out. The error in a change was 1.2 eV, against 2.1 for predicting none. HSE06's thermodynamic levels in two silicate glasses failed against redox potentials in melts: under 80% of pairs were in order, and changes were worse than predicting none. A melt compensates each charge and these cells don't, and the errors follow the defect's charge, by about 1 eV for each unit.", "warnings": ["Some of these results are doubtful; see the notes after them."], "definitions": "A level is the Fermi level at which two relaxed charges are equal in energy, whatever barrier lies between them. A vertical level keeps the atoms of its first charge, and has no attraction between electron and hole. Each method's edges are its own highest filled and lowest empty levels of the same cell with nothing added. They can be tail states, and they and the film's own traps can lie on the miscoordinated atoms that a fast quench leaves. U is the level at which a charge gains an electron less that at which it loses one. It is given only at sites where every carrier is on or beside the defect, and the spin on the Li changes in both steps with no bond between anions made or broken, so its mean needn't be the difference of the mean levels. A carrier counts as spread if under about half of it lies in a sphere of 15 atoms' volume. So small a cell can't hold a shallow, hydrogen-like state. A state with no unpaired electron is spin-restricted. Each method has its own state of each charge, which is the lowest that it found, except that one with a spread carrier has to be 0.7 eV lower to count, and one with a carrier trapped elsewhere 0.5 eV. Charges that weren't tried can be lower, as the film itself can trap further carriers. A bond is any contact within 0.45 Å of the covalent radii's sum that no third atom bridges at over 80°. Formation energies have the Fermi level at the method's own valence edge, and exchange atoms with bcc Li. They leave out what the glass itself gained, where undoing the defect shows a gain. If the Li held all the change, its formal valence would be the charge. An atom's spin or share is that in its Voronoi cell.", "charges_tried": ["+1", "0"], "site": "2 of 6", "place_angstrom": [0.84, 9.14, 3.65], "the_host_cells_atoms_by_number_of_bonds_in_r2scan": {"O": {"2": 72}, "Si": {"4": 36}}, "structure_before_relaxing_made_from_the_r2scan_host": {"lattice_angstrom": [[11.727, 0.015, -0.007], [0.015, 11.403, 0.171], [-0.007, 0.171, 11.573]], "positions_angstrom": {"O1": [3.82, 2.45, 1.67], "O2": [4.86, 1.62, 11.24], "O3": [5.85, 9.45, 1.54], "O4": [7.17, 10.68, 3.38], "O5": [0.85, 3.22, 7.81], "O6": [8.36, 8.76, 2.03], "O7": [6.43, 3.31, 5.99], "O8": [9.11, 4.17, 11.43], "O9": [11.18, 3.27, 10.03], "O10": [3.22, 9.47, 1.35], "O11": [8.32, 3.77, 4.19], "O12": [1.16, 5.36, 11.24], "O13": [7.91, 1.78, 7.53], "O14": [8.79, 6.46, 0.84], "O15": [11.63, 5.28, 2.88], "O16": [5.78, 6.83, 11.23], "O17": [3.09, 5.37, 9.44], "O18": [7.32, 2.04, 10.7], "O19": [3.64, 5.29, 0.4], "O20": [8.17, 5.28, 6.36], "O21": [9.35, 11.15, 6.89], "O22": [2.46, 0.52, 0.26], "O23": [4.16, 6.84, 4.23], "O24": [1.59, 3.27, 2.78], "O25": [9.71, 1.6, 11.51], "O26": [4.35, 0.02, 2.32], "O27": [10.11, 4.2, 7.78], "O28": [1.82, 3.36, 5.32], "O29": [9.74, 2.1, 5.67], "O30": [3.39, 2.97, 7.4], "O31": [10.5, 1.63, 8.13], "O32": [2.71, 7.66, 7.98], "O33": [7.91, 6.12, 9.99], "O34": [2.26, 5.29, 6.94], "O35": [10.15, 9.5, 11.03], "O36": [11.37, 3.28, 1.02], "O37": [10.45, 6.17, 10.46], "O38": [9.48, 6.71, 3.33], "O39": [6.07, 1.78, 3.05], "O40": [0.41, 8.67, 6.94], "O41": [2.91, 10.07, 10.35], "O42": [8.49, 11.21, 10.05], "O43": [2.39, 10.21, 7.74], "O44": [5.48, 5.63, 2.1], "O45": [10.49, 5.0, 5.21], "O46": [3.56, 0.79, 8.89], "O47": [9.61, 8.83, 5.98], "O48": [8.69, 1.38, 3.32], "O49": [3.83, 4.37, 3.79], "O50": [10.86, 8.05, 1.54], "O51": [5.88, 4.16, 11.47], "O52": [2.65, 8.63, 5.55], "O53": [0.72, 6.24, 8.84], "O54": [0.58, 7.9, 10.9], "O55": [0.8, 9.96, 0.5], "O56": [4.88, 9.89, 8.46], "O57": [7.2, 9.56, 7.13], "O58": [11.51, 7.32, 4.8], "O59": [6.25, 5.4, 4.52], "O60": [7.83, 11.16, 0.94], "O61": [7.63, 8.71, 10.56], "O62": [7.03, 0.81, 5.27], "O63": [10.34, 6.71, 7.13], "O64": [10.8, 2.86, 3.47], "O65": [5.33, 1.24, 7.14], "O66": [3.54, 1.84, 4.09], "O67": [5.32, 2.93, 9.14], "O68": [4.46, 9.29, 3.81], "O69": [5.12, 8.33, 6.26], "O70": [9.31, 9.15, 8.58], "O71": [6.15, 7.63, 8.66], "O72": [2.7, 3.19, 10.94], "Si73": [8.33, 0.85, 11.11], "Si74": [0.28, 6.41, 10.38], "Si75": [0.06, 3.68, 2.53], "Si76": [5.88, 2.74, 10.65], "Si77": [4.47, 9.85, 2.3], "Si78": [10.8, 6.07, 4.03], "Si79": [5.82, 8.86, 7.63], "Si80": [11.47, 8.79, 0.22], "Si81": [9.37, 1.3, 7.03], "Si82": [6.67, 1.8, 6.49], "Si83": [3.46, 10.57, 8.91], "Si84": [10.33, 3.1, 11.4], "Si85": [8.88, 9.63, 10.06], "Si86": [6.84, 7.34, 10.1], "Si87": [11.11, 3.1, 8.43], "Si88": [3.4, 1.83, 0.23], "Si89": [8.82, 9.66, 7.13], "Si90": [2.02, 8.8, 7.04], "Si91": [7.33, 9.98, 1.93], "Si92": [4.92, 5.55, 3.63], "Si93": [2.36, 10.31, 0.25], "Si94": [4.12, 8.26, 4.99], "Si95": [10.93, 7.91, 6.2], "Si96": [4.49, 1.52, 2.82], "Si97": [7.23, 0.81, 3.68], "Si98": [7.3, 4.45, 5.26], "Si99": [9.41, 2.56, 4.17], "Si100": [9.04, 5.75, 11.09], "Si101": [2.69, 3.24, 3.97], "Si102": [2.24, 6.15, 8.3], "Si103": [2.64, 4.81, 10.9], "Si104": [4.38, 2.0, 8.19], "Si105": [9.36, 7.51, 1.93], "Si106": [5.25, 5.38, 0.51], "Si107": [9.77, 5.28, 6.65], "Si108": [2.07, 3.68, 6.87], "Li109": [0.84, 9.14, 3.65]}}, "gap_in_hse06_ev": 7.51, "gap_in_r2scan_ev": 6.36, "levels": [{"charges": "+1/0", "above_valence_edge_in_hse06_ev": 6.54, "below_conduction_edge_in_hse06_ev": 0.97, "above_valence_edge_in_r2scan_ev": 5.63, "notes_on_hse06": ["Here the spin changes on the atoms beside the Li, and hardly on the Li itself."]}], "vertical_levels": [{"from_charge": "0", "to_charge": "+1", "above_valence_edge_in_hse06_ev": 3.05, "below_conduction_edge_in_hse06_ev": 4.46}], "states_in_hse06": [{"charge": "+1", "unpaired_electrons": 0, "lowest_of_the_charges_tried_at_fermi_levels": "below 6.54 eV", "formation_energy_in_r2scan_ev": -4.74, "correction_included_in_hse06_ev": 0.48, "bonds_of_the_added_Li": "O at 2.11, O at 2.12, O at 2.13, O at 2.18 Å", "other_minima": [{"uncorrected_energy_over_this_in_hse06_ev": 0.24, "unpaired_electrons": 0}], "unpaired_electrons_tried_in_either_method": [0], "starts": {"HSE06": 2, "r²SCAN": 9}, "largest_force_ev_per_angstrom": 0.036, "relaxed_positions_of_atoms_that_moved_over_0.15_angstrom": {"O23": [3.98, 6.7, 4.36], "O26": [4.23, -0.09, 2.45], "O52": [2.63, 8.48, 5.56], "O58": [11.66, 7.18, 4.88], "O68": [4.48, 9.07, 3.72], "Li109": [2.0, 6.51, 5.1]}}, {"charge": "0", "unpaired_electrons": 1, "carriers": "on or beside the defect", "lowest_of_the_charges_tried_at_fermi_levels": "above 6.54 eV", "formation_energy_in_r2scan_ev": 0.89, "bonds_of_the_added_Li": "O at 1.87, O at 1.93, O at 2.26 Å", "atoms_with_most_spin": [{"atom": "Si94", "spin": 0.61, "from_the_added_atom_angstrom": 2.7, "bonds": "O at 1.65, O at 1.72, O at 1.72, O at 1.84 Å"}, {"atom": "O68", "spin": 0.12, "from_the_added_atom_angstrom": 1.9, "bonds": "Si at 1.60, Si at 1.84, Li at 1.93 Å"}, {"atom": "O69", "spin": 0.11, "from_the_added_atom_angstrom": 4.1, "bonds": "Si at 1.59, Si at 1.72 Å"}], "other_minima": [{"uncorrected_energy_over_this_in_hse06_ev": 0.38, "unpaired_electrons": 1}], "unpaired_electrons_tried_in_either_method": [1], "starts": {"HSE06": 2, "r²SCAN": 21}, "largest_force_ev_per_angstrom": 0.047, "relaxed_positions_of_atoms_that_moved_over_0.15_angstrom": {"O1": [3.65, 2.21, 1.69], "O3": [5.73, 9.4, 1.69], "O5": [0.99, 3.22, 7.88], "O7": [6.52, 3.37, 6.1], "O10": [3.31, 9.63, 0.79], "O13": [8.08, 1.8, 7.47], "O17": [3.13, 5.53, 9.49], "O22": [2.3, 0.62, 0.0], "O23": [4.28, 6.76, 4.39], "O26": [4.07, -0.23, 2.59], "O27": [10.25, 4.13, 7.68], "O29": [9.85, 1.91, 5.52], "O30": [3.53, 3.07, 7.34], "O31": [10.67, 1.56, 7.96], "O39": [5.9, 1.57, 3.0], "O40": [0.46, 8.75, 6.8], "O41": [2.54, 10.19, 9.98], "O43": [2.51, 10.31, 7.41], "O48": [8.58, 1.41, 3.19], "O50": [10.82, 8.19, 1.62], "O52": [2.64, 8.55, 5.41], "O63": [10.52, 6.67, 7.06], "O65": [5.47, 1.27, 7.2], "O68": [3.51, 8.68, 3.17], "O69": [4.97, 8.28, 6.38], "Si77": [4.19, 9.69, 2.13], "Si81": [9.49, 1.22, 6.93], "Si83": [3.43, 10.66, 8.71], "Si90": [2.08, 8.85, 6.89], "Si93": [2.22, 10.42, -0.06], "Si94": [4.25, 8.35, 4.82], "Si96": [4.31, 1.31, 2.87], "Li109": [1.78, 8.12, 3.81]}}], "notes_on_the_results": {"warnings": ["HSE06 often shares a hole between two O in silica, as at five of our six sites of Al there, where spin resonance finds it on one."]}}